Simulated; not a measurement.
{"formula": "CaP", "space_group": "P-62m", "property": "pair of antisites", "of": {"defect": "Ca and P on each other's sites", "ends_as": "another defect, in which an exchanged atom lies far from the site that it was given", "charge": 0}, "method": {"name": "r²SCAN supercell, relaxed in a fixed cell", "program": "dft", "known_error": "It wasn't checked against measurement; in our tests larger cells changed it by up to 0.52 eV, and may change it by more where the two atoms aren't neighbours or leave their sites."}, "notes": ["Two nearby atoms of unlike elements, from among Ca and P, were exchanged in a supercell of 72 atoms that repeats every 11.4 Å, and all atoms were relaxed in the fixed cell.", "Only the neutral defect was calculated, though in a crystal with a gap a charged one may cost less.", "An element's sites are numbered in the order in which the structure lists them."], "structure": {"cell": {"a": 7.638, "c": 5.724}, "sites": [["Ca", "3f", 0.3083, 0, 0], ["Ca", "3g", 0.6428, 0, 0.5], ["P", "2e", 0, 0, 0.3042], ["P", "4h", "1/3", "2/3", 0.2007]], "relaxed_in": "r²SCAN", "starting_structure": "a calculated one from the Materials Project"}, "values": {"energy_to_exchange_two_nearby_atoms_eV": 7.0}, "ground_state": {"method": "r²SCAN", "program": "dft", "energy_above_hull_meV_per_atom": 0, "magnetic_order": "none"}, "notes_on_the_results": {"notes": ["The cheapest pair that stays exchanged is Ca1–P1 (4.63 Å), whose exchange takes 7.00 eV.", "The exchanged P ends 1.5 Å and the exchanged Ca ends 1.5 Å from the site that it was given, so the energy is that of what the swap turns into, and not of a plain pair of antisites. The distances that shorten by 0.4 Å or more, to under 3.6 Å, are 1 Ca–Ca from 3.84 to 3.17 Å, 1 Ca–P from 3.48 to 2.76 Å, 2 P–P from 2.93 to 2.25 Å, 2 Ca–P from 4.08 to 3.03 Å, 2 Ca–P from 4.45 to 3.06 Å and 2 Ca–P from 3.84 to 3.14 Å. In all, 3 P and 2 Ca move by 0.7 to 1.5 Å.", "The crystal's gap in r²SCAN is 0.61 eV, and the swap leaves no level deep in it, and no free electrons or holes.", "A learned potential (PET-OMat) finds that Ca1–P1 (4.63 Å) goes back, so DFT started that pair from the undistorted crystal. DFT also relaxed that pair again after a random shake of the nearby atoms, which breaks any symmetry, and from one further structure that the potential suggested. That gave no clearly cheaper swap. Other minima may still be lower. Also relaxed: Ca1–P2 (5.13 Å) from a pushed guess, 0.60 eV higher; Ca1–P1 (4.63 Å) from a pushed guess, 0.76 eV higher; Ca2–P1 (5.35 Å) from a pushed guess, 0.81 eV higher; Ca1–P2 (5.29 Å), 0.95 eV higher; Ca2–P1 (5.35 Å) from its first guess, 1.05 eV higher; Ca2–P1 (5.04 Å), 1.08 eV higher. Ca1–P1 (2.93 Å), Ca1–P2 (2.89 Å), Ca2–P2 (3.00 Å), Ca2–P1 (2.95 Å) and Ca2–P2 (4.71 Å) don't count, since on relaxing one of the two atoms goes back to its own site, or to another site of its element, or a like atom takes the site that it left. Ca1–P1 (2.93 Å) went back only after a shake, which took it from 5.90 to 4.93 eV on the relaxation's k-points. But the exchange of Ca1–P2 (2.89 Å) then leaves another defect, with an atom of P 1.9 Å from the nearest P site. That takes only about 3.8 eV, on the relaxation's k-points and with no further check, so the crystal may disorder more easily than its swap suggests.", "The remaining notes are on the crystal's structure and ground state.", "At its size, the gap in r²SCAN is typically 20 to 40% too narrow, by our tests, and can be under half the real one."]}, "run_times": {"this_property": ["The learned potential PET-OMat, relaxations of a supercell with an antisite pair, 2 runs (72 atoms): 30 s (4 defect positions) and 97 s (6 defect positions) on 16 vCPUs.", "r²SCAN relaxation in a fixed cell, 15 runs (72 atoms, 2×2×2 k-mesh): from 36 s (7 steps) to 3.2 min (spin-polarised, 8 steps) on 16 vCPUs (AMD EPYC), summing to 26 min.", "r²SCAN single point, 27 runs (72 atoms): from 24 s to 2.1 min (both of those: 2×2×2 k-mesh, spin-polarised) on 16 vCPUs (AMD EPYC), summing to 25 min.", "r²SCAN single point, 2 runs (12 atoms): 18 s (48 k-points) and 31 s (216 k-points) on 4 vCPUs (Intel Xeon).", "r²SCAN relaxation in a fixed cell, 5 runs (72 atoms, 2×2×2 k-mesh): from 60 s (7 steps) to 5.2 min (33 steps) on 16 vCPUs (Intel Xeon), summing to 12 min.", "r²SCAN single point, 10 runs (72 atoms, 2×2×2 k-mesh, spin-polarised): 3.2 to 5.2 min each on 4 vCPUs (Intel Xeon), summing to 43 min.", "The learned potential PET-OMat, relaxations of a supercell with an antisite pair, after pushes and from DFT's structure, 2 runs (72 atoms): 83 to 97 s each on 4 vCPUs.", "Together these used 20 vCPU-hours.", "Its runs, timed or not, include those on the perfect crystal."]}}